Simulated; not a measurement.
{"formula": "ScMg3Pd2", "space_group": "Pmc2_1", "property": "electric field gradients and quadrupole couplings", "method": {"name": "r²SCAN", "program": "our DFT code", "known_error": "In our tests on 74 crystals, 83 quadrupole couplings of various elements lay typically 10% from the measured ones, and within 25% four times in five, though small ones can be far off."}, "notes": ["The gradients are for atoms at rest. Vzz is the tensor's principal value of largest size. A coupling is the size of eQVzz/h, for the isotope's tabulated quadrupole moment Q (Stone, IAEA, INDC(NDS)-0833, 2021). A site's number counts its element's sites in the structure's order."], "caution": "Some of these results are doubtful; see the notes after them.", "values": {"sites": {"Sc": {"Vzz_1e21_V_per_m2": 1.36, "asymmetry": 0.94, "Vzz_axis": "at 88° to its shortest bond (to Pd)", "isotope": "45Sc", "quadrupole_coupling_size_MHz": 7.26, "highest_NQR_line_MHz": 1.41}, "Mg1": {"Vzz_1e21_V_per_m2": -1.04, "asymmetry": 0.44, "isotope": "25Mg", "quadrupole_coupling_size_MHz": 5.0, "highest_NQR_line_MHz": 1.45}, "Mg2": {"Vzz_1e21_V_per_m2": 1.01, "asymmetry": 0.55, "isotope": "25Mg", "quadrupole_coupling_size_MHz": 4.86, "highest_NQR_line_MHz": 1.39}, "Mg3": {"Vzz_1e21_V_per_m2": 0.61, "asymmetry": 0.57, "isotope": "25Mg", "quadrupole_coupling_size_MHz": 2.92, "highest_NQR_line_MHz": 0.829}, "Pd1": {"Vzz_1e21_V_per_m2": -2.22, "asymmetry": 0.95, "isotope": "105Pd", "quadrupole_coupling_size_MHz": 35.5, "highest_NQR_line_MHz": 9.46}, "Pd2": {"Vzz_1e21_V_per_m2": -4.52, "asymmetry": 0.89, "isotope": "105Pd", "quadrupole_coupling_size_MHz": 72.1, "highest_NQR_line_MHz": 19.4}}}, "structure": {"cell": {"a": 4.081, "b": 8.309, "c": 6.653}, "sites": [["Sc", "2a", 0, 0.0794, 0], ["Mg", "2a", 0, 0.313, 0.3866], ["Mg", "2b", 0.5, 0.1985, 0.676], ["Mg", "2b", 0.5, 0.4216, 0.0696], ["Pd", "2a", 0, 0.3788, 0.7872], ["Pd", "2b", 0.5, 0.1096, 0.2833]], "relaxed_in": "r²SCAN", "starting_structure": "a calculated one from the Alexandria database"}, "ground_state": {"method": "r²SCAN", "program": "our DFT code", "energy_above_hull_meV_per_atom": 28, "magnetic_order": "none"}, "notes_on_the_results": {"notes": ["The gradient at Pd1 and Pd2 is what is left of large parts that cancel. In our repeats of gradients over 0.3 × 10²¹ V/m² that passed our other checks, our DFT code's and VASP's sizes differed by over a quarter at 3 of 36 sites of Pd and 12 of 55 of Pt.", "At Mg1, Mg2, Mg3, Pd1 and Pd2, a coarser mesh of k-points may change the gradient by up to a quarter, or by 0.04 × 10²¹ V/m² where it is small.", "Where the asymmetry is near 1, Vzz's sign and axis say little.", "The remaining notes are on the crystal's structure and ground state.", "The crystal lies 28 meV per atom above another structure of this formula, one built by analogy with a form of Mg₃Ni₂Ga, in space group Fd-3m."]}, "run_times": {"this_property": ["Our DFT code, r²SCAN single point with electric field gradients (12 atoms, 840 k-points): 23 s on 16 vCPUs (AMD EPYC).", "Our DFT code, r²SCAN single point with electric field gradients (12 atoms, 360 k-points): 49 s on 4 vCPUs (AMD EPYC).", "Together these used 9.4 vCPU-minutes."]}}